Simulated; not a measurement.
{"formula": "C10H8F3NO3S", "space_group": "P2_1", "property": "effective masses", "method": {"name": "r²SCAN+rVV10 without spin–orbit coupling or phonons, as the bare bands' conductivity masses, averaged over each edge's carriers at 300 K", "program": "The DFT code and BoltzTraP2 26.3.1"}, "notes": ["A carrier's mass is the harmonic mean over directions.", "The distance to the next band is the least at one k-point, among the states within 0.1 eV of the edge.", "Coordinates of k are in the reciprocal axes of the conventional cell.", "The remaining notes are on the crystal's structure and ground state.", "In a crystal of molecules, the gap in r²SCAN+rVV10 was typically 35 to 45% narrower than by G₀W₀ in our tests."], "caution": "Some of these results are doubtful; see the notes after them.", "structure": {"cell": {"a": 7.708, "b": 7.844, "c": 8.692, "beta": 98.23}, "sites": [["C", "2a", 0.0015, 0, 0.1502], ["C", "2a", 0.0839, 0.4086, 0.6126], ["C", "2a", 0.1366, 0.6181, 0.7937], ["C", "2a", 0.1498, 0.0945, 0.093], ["C", "2a", 0.1817, 0.0694, 0.9407], ["C", "2a", 0.2518, 0.2115, 0.187], ["C", "2a", 0.3109, 0.1622, 0.8814], ["C", "2a", 0.3622, 0.7923, 0.4209], ["C", "2a", 0.382, 0.303, 0.1281], ["C", "2a", 0.4114, 0.2801, 0.9753], ["H", "2a", 0.0601, 0.4147, 0.9411], ["H", "2a", 0.0771, 0.7369, 0.7475], ["H", "2a", 0.1033, 0.9772, 0.8683], ["H", "2a", 0.2297, 0.2315, 0.3061], ["H", "2a", 0.248, 0.6409, 0.8828], ["H", "2a", 0.3325, 0.143, 0.7619], ["H", "2a", 0.4597, 0.3949, 0.2012], ["H", "2a", 0.5124, 0.3528, 0.9303], ["O", "2a", 0.0959, 0.3189, 0.5015], ["O", "2a", 0.1982, 0.5304, 0.6652], ["O", "2a", 0.2115, 0.6872, 0.1453], ["N", "2a", 0.0491, 0.9014, 0.2956], ["S", "2a", 0.1569, 0.7091, 0.2992], ["F", "2a", 0.3242, 0.8634, 0.5513], ["F", "2a", 0.4414, 0.9051, 0.3415], ["F", "2a", 0.4698, 0.6606, 0.4566]], "relaxed_in": "r²SCAN+rVV10", "starting_structure": "a measured one from the Crystallography Open Database"}, "values": {"electron_mass_mₑ": 4.8, "electron_masses_by_direction_mₑ": {"at 14° from [10−1]": 3.4, "along b": 5.8, "at 21° from [101]": 6.3}, "electron_density_of_states_mass_mₑ": 7.1, "effective_density_of_conduction_states_at_300_K_per_cm3": 4.7e+20, "conduction_bottom_at": "zone-boundary point k = (0, 0.5, 0.5)", "distance_to_the_next_conduction_band_eV": 0.0, "hole_mass_mₑ": 13, "hole_masses_by_direction_mₑ": {"along [10−1]": 9.7, "along b": 13, "at 6° from [101]": 20}, "hole_density_of_states_mass_mₑ": 12, "effective_density_of_valence_states_at_300_K_per_cm3": 1.1e+21, "valence_top_at": "zone-boundary point k = (0.5, 0, 0)", "distance_to_the_next_valence_band_eV": 0.0}, "ground_state": {"method": "r²SCAN+rVV10", "program": "dft", "energy_above_hull_meV_per_atom": 323, "magnetic_order": "none"}, "notes_on_the_results": {"notes": ["Two bands meet at the conduction bottom, to within 5 meV.", "HSE06 puts the valence top at zone-boundary point k = (0.5, 0.5, −0.5), so the holes' masses may differ from these.", "The remaining notes are on the crystal's structure and ground state.", "Its volume ends 7% smaller than in the measured structure from which it began. The calculation leaves out thermal and zero-point expansion."], "on_the_method": {"known_error": "We have no test on crystals of molecules or on bands as narrow as its electrons' and holes', whose masses depend strongly on the functional, and whose real carriers often hop as small polarons."}}, "run_times": {"this_property": ["r²SCAN+rVV10 single point with band energies, 6 runs (52 atoms, 3×3×3 k-mesh): from 9 s (bands at 1 k-point) to 1.7 min (bands at 320 k-points) on 16 vCPUs, summing to 5.3 min.", "BoltzTraP2, band interpolation and Boltzmann transport (52 atoms, 10 bands, 325 irreducible k-points): 4 s on 4 vCPUs (Intel Xeon).", "Together these used 86 vCPU-minutes."]}}